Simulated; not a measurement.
{"series": "Loss of X from ScCp2X as a radical, in the gas", "what_changes": "the ligand X", "about": "These values are gathered from the members' own records, and the series may have further members that aren't given here. A pair of members is compared in the methods that have both. The methods disagree on it if two put it in opposite orders, each by more than any stated margin, and it's otherwise too close to tell if one is within that margin. Signs are counted likewise. A percentage is null where the mean size is within the margin. Agreement between methods doesn't show that they're right.", "quantities": [{"quantity": "the reaction's enthalpy at 298 K, in kJ/mol", "methods_and_checks": ["Single points, in Gaussian bases, on PBE0-D3(BJ) structures, with shared vibrational and spin–orbit terms. CCSD(T) is in a triple-zeta basis, with MP2's correction to quadruple zeta. A member may never have been made. The check that follows covers only the members that are marked as within it. On 30 measured transition metals' bond enthalpies (nearly all to F, Cl or methyl, and none of them to Zr or Hf), ωB97M-V is off by a mean of 18 kJ/mol (4.8%), and passes the marks that were set beforehand."], "members": [{"member": "ScCp3 (X = Cp)", "ωB97M-V": 296.8, "PBE0-D3(BJ)": 288.8, "r²SCAN-D4": 291.0, "ωB97M(2)": 318.9, "CCSD(T)": 316.9}, {"member": "ScCp2H (X = H)", "ωB97M-V": 283.1, "PBE0-D3(BJ)": 270.0, "r²SCAN-D4": 279.2, "ωB97M(2)": 291.6, "CCSD(T)": 296.5}, {"member": "ScCp2Me (X = Me)", "ωB97M-V": 256.7, "PBE0-D3(BJ)": 246.9, "r²SCAN-D4": 241.6, "ωB97M(2)": 267.8, "CCSD(T)": 268.7}, {"member": "ScCp2Et (X = Et)", "ωB97M-V": 244.6, "PBE0-D3(BJ)": 234.4, "r²SCAN-D4": 233.4, "ωB97M(2)": 258.8, "CCSD(T)": 261.0}, {"member": "ScCp2(nPr) (X = nPr, propyl)", "ωB97M-V": 249.6, "PBE0-D3(BJ)": 239.0, "r²SCAN-D4": 238.2, "ωB97M(2)": 264.4, "CCSD(T)": 267.0}, {"member": "ScCp2(iPr) (X = iPr, isopropyl)", "ωB97M-V": 223.0, "PBE0-D3(BJ)": 210.8, "r²SCAN-D4": 210.0, "ωB97M(2)": 239.2, "CCSD(T)": 243.1}, {"member": "ScCp2(iBu) (X = iBu, isobutyl)", "ωB97M-V": 250.9, "PBE0-D3(BJ)": 239.3, "r²SCAN-D4": 237.6, "ωB97M(2)": 265.5, "CCSD(T)": 268.3}, {"member": "ScCp2(tBu) (X = tBu, tert-butyl)", "ωB97M-V": 199.8, "PBE0-D3(BJ)": 184.2, "r²SCAN-D4": 182.9, "ωB97M(2)": 217.5, "CCSD(T)": 222.4}, {"member": "ScCp2(CF3) (X = CF3, trifluoromethyl)", "ωB97M-V": 330.0, "PBE0-D3(BJ)": 297.9, "r²SCAN-D4": 312.9, "ωB97M(2)": 338.2, "CCSD(T)": 341.2}, {"member": "ScCp2(vinyl) (X = vinyl, vinyl)", "ωB97M-V": 298.4, "PBE0-D3(BJ)": 287.8, "r²SCAN-D4": 282.2, "ωB97M(2)": 313.0, "CCSD(T)": 314.5}, {"member": "ScCp2(SiH3) (X = SiH3, silyl)", "ωB97M-V": 241.6, "PBE0-D3(BJ)": 237.5, "r²SCAN-D4": 230.0, "ωB97M(2)": 252.3, "CCSD(T)": 254.2}, {"member": "ScCp2(SiMe3) (X = SiMe3, trimethylsilyl)", "ωB97M-V": 221.8, "PBE0-D3(BJ)": 211.1, "r²SCAN-D4": 203.1, "ωB97M(2)": 231.9, "CCSD(T)": 237.3}, {"member": "ScCp2F (X = F)", "ωB97M-V": 616.2, "PBE0-D3(BJ)": 603.7, "r²SCAN-D4": 625.8, "ωB97M(2)": 627.6, "CCSD(T)": 630.7}, {"member": "ScCp2Cl (X = Cl)", "ωB97M-V": 484.4, "PBE0-D3(BJ)": 480.7, "r²SCAN-D4": 491.7, "ωB97M(2)": 496.0, "CCSD(T)": 494.5}, {"member": "ScCp2Br (X = Br)", "note": "ωB97M-V's reaction energy is 25 kJ/mol below CCSD(T)'s 461 (both electronic), so the main value is unsure.", "ωB97M-V": 412.2, "PBE0-D3(BJ)": 418.9, "r²SCAN-D4": 428.7, "ωB97M(2)": 435.9, "CCSD(T)": 437.4}, {"member": "ScCp2I (X = I)", "note": "ωB97M-V's reaction energy is 29 kJ/mol below CCSD(T)'s 404 (both electronic), so the main value is unsure.", "ωB97M-V": 336.1, "PBE0-D3(BJ)": 347.0, "r²SCAN-D4": 349.9, "ωB97M(2)": 364.0, "CCSD(T)": 364.7}, {"member": "ScCp2(NCO) (X = NCO, isocyanato)", "ωB97M-V": 481.6, "PBE0-D3(BJ)": 480.6, "r²SCAN-D4": 481.9, "ωB97M(2)": 502.3, "CCSD(T)": 503.4}, {"member": "ScCp2(NH2) (X = NH2, amido)", "ωB97M-V": 386.5, "PBE0-D3(BJ)": 376.1, "r²SCAN-D4": 380.9, "ωB97M(2)": 402.9, "CCSD(T)": 403.0}, {"member": "ScCp2(NHMe) (X = NHMe, methylamido)", "ωB97M-V": 351.6, "PBE0-D3(BJ)": 341.4, "r²SCAN-D4": 345.1, "ωB97M(2)": 371.3, "CCSD(T)": 374.8}, {"member": "ScCp2(NHtBu) (X = NHtBu, tert-butylamido)", "ωB97M-V": 345.3, "PBE0-D3(BJ)": 333.5, "r²SCAN-D4": 335.8, "ωB97M(2)": 365.0, "CCSD(T)": 369.2}, {"member": "ScCp2(NMe2) (X = NMe2, dimethylamido)", "note": "ωB97M-V's reaction energy is 27 kJ/mol below CCSD(T)'s 354 (both electronic), so the main value is unsure.", "ωB97M-V": 310.9, "PBE0-D3(BJ)": 299.7, "r²SCAN-D4": 302.1, "ωB97M(2)": 332.5, "CCSD(T)": 338.3}, {"member": "ScCp2(NEtMe) (X = NEtMe, ethylmethylamido)", "note": "ωB97M-V's reaction energy is 28 kJ/mol below CCSD(T)'s 351 (both electronic), so the main value is unsure.", "ωB97M-V": 306.0, "PBE0-D3(BJ)": 294.5, "r²SCAN-D4": 295.9, "ωB97M(2)": 327.9, "CCSD(T)": 334.4}, {"member": "ScCp2(NEt2) (X = NEt2, diethylamido)", "note": "ωB97M-V's reaction energy is 30 kJ/mol below CCSD(T)'s 350 (both electronic), so the main value is unsure.", "ωB97M-V": 303.0, "PBE0-D3(BJ)": 290.2, "r²SCAN-D4": 291.0, "ωB97M(2)": 325.8, "CCSD(T)": 332.7}, {"member": "ScCp2(NiPr2) (X = NiPr2, diisopropylamido)", "ωB97M-V": 296.9, "PBE0-D3(BJ)": 284.8, "r²SCAN-D4": 280.9, "ωB97M(2)": 313.5, "CCSD(T)": 320.6}, {"member": "ScCp2(hmds) (X = hmds, bis(trimethylsilyl)amido)", "ωB97M-V": 413.1, "PBE0-D3(BJ)": 400.7, "r²SCAN-D4": 394.7, "ωB97M(2)": 430.9}, {"member": "ScCp2(OH) (X = OH, hydroxo)", "ωB97M-V": 481.0, "PBE0-D3(BJ)": 468.8, "r²SCAN-D4": 482.7, "ωB97M(2)": 497.3, "CCSD(T)": 499.0}, {"member": "ScCp2(OMe) (X = OMe, methoxo)", "note": "ωB97M-V's reaction energy is 28 kJ/mol below CCSD(T)'s 474 (both electronic), so the main value is unsure.", "ωB97M-V": 428.1, "PBE0-D3(BJ)": 414.9, "r²SCAN-D4": 424.4, "ωB97M(2)": 448.9, "CCSD(T)": 456.5}, {"member": "ScCp2(OEt) (X = OEt, ethoxo)", "note": "ωB97M-V's reaction energy is 31 kJ/mol below CCSD(T)'s 478 (both electronic), so the main value is unsure.", "ωB97M-V": 429.6, "PBE0-D3(BJ)": 415.8, "r²SCAN-D4": 424.9, "ωB97M(2)": 451.5, "CCSD(T)": 460.2}, {"member": "ScCp2(OiPr) (X = OiPr, isopropoxo)", "note": "ωB97M-V's reaction energy is 29 kJ/mol below CCSD(T)'s 482 (both electronic), so the main value is unsure.", "ωB97M-V": 439.2, "PBE0-D3(BJ)": 425.2, "r²SCAN-D4": 433.6, "ωB97M(2)": 460.3, "CCSD(T)": 468.0}, {"member": "ScCp2(OtBu) (X = OtBu, tert-butoxo)", "note": "ωB97M-V's reaction energy is 29 kJ/mol below CCSD(T)'s 483 (both electronic), so the main value is unsure.", "ωB97M-V": 440.2, "PBE0-D3(BJ)": 426.0, "r²SCAN-D4": 433.0, "ωB97M(2)": 461.0, "CCSD(T)": 469.6}, {"member": "ScCp2(OSiMe3) (X = OSiMe3, trimethylsiloxo)", "note": "ωB97M-V's reaction energy is 30 kJ/mol below CCSD(T)'s 553 (both electronic), so the main value is unsure.", "ωB97M-V": 510.8, "PBE0-D3(BJ)": 497.1, "r²SCAN-D4": 502.2, "ωB97M(2)": 531.2, "CCSD(T)": 540.7}, {"member": "ScCp2(SH) (X = SH, sulfanyl)", "ωB97M-V": 371.5, "PBE0-D3(BJ)": 371.4, "r²SCAN-D4": 376.8, "ωB97M(2)": 387.8, "CCSD(T)": 386.5}, {"member": "ScCp2(SMe) (X = SMe, methanethiolato)", "ωB97M-V": 339.8, "PBE0-D3(BJ)": 338.5, "r²SCAN-D4": 343.6, "ωB97M(2)": 358.4, "CCSD(T)": 359.3}], "agreement": {"margin": 4.0, "all methods": {"on_each_member's_sign": {"agree": 33, "disagree": 0}, "on_each_pair's_order": {"agree": 497, "disagree": 6, "too_close_to_tell": 25}}, "PBE0-D3(BJ) against ωB97M-V": {"on_each_member's_sign": {"agree": 33, "disagree": 0}, "on_each_pair's_order": {"agree": 502, "disagree": 3, "too_close_to_tell": 23}, "mean_difference": -9.79, "mean_absolute_difference_as_percent_of_the_mean_size": 3.1, "mean_absolute_difference_in_changes_between_members_as_percent_of_their_mean_size": 6.3}, "r²SCAN-D4 against ωB97M-V": {"on_each_member's_sign": {"agree": 33, "disagree": 0}, "on_each_pair's_order": {"agree": 503, "disagree": 4, "too_close_to_tell": 21}, "mean_difference": -6.44, "mean_absolute_difference_as_percent_of_the_mean_size": 2.8, "mean_absolute_difference_in_changes_between_members_as_percent_of_their_mean_size": 9.2}, "ωB97M(2) against ωB97M-V": {"on_each_member's_sign": {"agree": 33, "disagree": 0}, "on_each_pair's_order": {"agree": 511, "disagree": 0, "too_close_to_tell": 17}, "mean_difference": 17.3, "mean_absolute_difference_as_percent_of_the_mean_size": 4.9, "mean_absolute_difference_in_changes_between_members_as_percent_of_their_mean_size": 4.9}, "CCSD(T) against ωB97M-V": {"on_each_member's_sign": {"agree": 32, "disagree": 0}, "on_each_pair's_order": {"agree": 479, "disagree": 0, "too_close_to_tell": 17}, "mean_difference": 20.9, "mean_absolute_difference_as_percent_of_the_mean_size": 6.0, "mean_absolute_difference_in_changes_between_members_as_percent_of_their_mean_size": 6.6}}}, {"quantity": "the length of the bond that breaks, in Å", "methods_and_checks": ["Relaxed in PBE0-D3(BJ), in the DFT code. On 33 measured gas-phase bond lengths, PBE0-D3(BJ) is off by a mean of 0.009 Å (0.5%), and passes the marks that were set beforehand."], "members": [{"member": "ScCp2H (X = H)", "PBE0-D3(BJ)": 1.828}, {"member": "ScCp2Me (X = Me)", "PBE0-D3(BJ)": 2.224}, {"member": "ScCp2Et (X = Et)", "PBE0-D3(BJ)": 2.206}, {"member": "ScCp2(nPr) (X = nPr, propyl)", "PBE0-D3(BJ)": 2.21}, {"member": "ScCp2(iPr) (X = iPr, isopropyl)", "PBE0-D3(BJ)": 2.221}, {"member": "ScCp2(iBu) (X = iBu, isobutyl)", "PBE0-D3(BJ)": 2.222}, {"member": "ScCp2(tBu) (X = tBu, tert-butyl)", "PBE0-D3(BJ)": 2.263}, {"member": "ScCp2(CF3) (X = CF3, trifluoromethyl)", "PBE0-D3(BJ)": 2.247}, {"member": "ScCp2(vinyl) (X = vinyl, vinyl)", "PBE0-D3(BJ)": 2.221}, {"member": "ScCp2(SiH3) (X = SiH3, silyl)", "PBE0-D3(BJ)": 2.734}, {"member": "ScCp2(SiMe3) (X = SiMe3, trimethylsilyl)", "PBE0-D3(BJ)": 2.746}, {"member": "ScCp2F (X = F)", "PBE0-D3(BJ)": 1.87}, {"member": "ScCp2Cl (X = Cl)", "PBE0-D3(BJ)": 2.364}, {"member": "ScCp2Br (X = Br)", "PBE0-D3(BJ)": 2.529}, {"member": "ScCp2I (X = I)", "PBE0-D3(BJ)": 2.769}, {"member": "ScCp2(NCO) (X = NCO, isocyanato)", "PBE0-D3(BJ)": 2.039}, {"member": "ScCp2(NH2) (X = NH2, amido)", "PBE0-D3(BJ)": 2.002}, {"member": "ScCp2(NHMe) (X = NHMe, methylamido)", "PBE0-D3(BJ)": 2.005}, {"member": "ScCp2(NHtBu) (X = NHtBu, tert-butylamido)", "PBE0-D3(BJ)": 2.011}, {"member": "ScCp2(NMe2) (X = NMe2, dimethylamido)", "PBE0-D3(BJ)": 2.038}, {"member": "ScCp2(NEtMe) (X = NEtMe, ethylmethylamido)", "PBE0-D3(BJ)": 2.041}, {"member": "ScCp2(NEt2) (X = NEt2, diethylamido)", "PBE0-D3(BJ)": 2.048}, {"member": "ScCp2(NiPr2) (X = NiPr2, diisopropylamido)", "PBE0-D3(BJ)": 2.035}, {"member": "ScCp2(hmds) (X = hmds, bis(trimethylsilyl)amido)", "PBE0-D3(BJ)": 2.062}, {"member": "ScCp2(OH) (X = OH, hydroxo)", "PBE0-D3(BJ)": 1.914}, {"member": "ScCp2(OMe) (X = OMe, methoxo)", "PBE0-D3(BJ)": 1.887}, {"member": "ScCp2(OEt) (X = OEt, ethoxo)", "PBE0-D3(BJ)": 1.888}, {"member": "ScCp2(OiPr) (X = OiPr, isopropoxo)", "PBE0-D3(BJ)": 1.888}, {"member": "ScCp2(OtBu) (X = OtBu, tert-butoxo)", "PBE0-D3(BJ)": 1.87}, {"member": "ScCp2(OSiMe3) (X = OSiMe3, trimethylsiloxo)", "PBE0-D3(BJ)": 1.903}, {"member": "ScCp2(SH) (X = SH, sulfanyl)", "PBE0-D3(BJ)": 2.441}, {"member": "ScCp2(SMe) (X = SMe, methanethiolato)", "PBE0-D3(BJ)": 2.427}]}]}